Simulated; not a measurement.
{"formula": "Ta2WZn", "space_group": "P4/mmm", "property": "plasma frequency and Fermi velocity", "method": {"name": "r²SCAN", "program": "The DFT code and BoltzTraP2 26.3.1", "known_error": "In our tests on 28 metals, its plasma frequencies missed the measured ones by 13% in the median and were mostly too high, most of all in the magnets Fe and FeSn, at 1.7 and 2.6 times the measured."}, "notes": ["BoltzTraP2 interpolated the bands from 1800 irreducible k-points. The sums over the Fermi surface are at 300 K, without spin–orbit coupling. The plasma frequency is Drude's, unscreened. All electrons are taken to have one mean free path λ, which isn't calculated. Correlations that make electrons heavier are left out."], "values": {"plasma_frequency_eV": 3.23, "rms_fermi_velocity_1e5_m_per_s": 4.93, "resistivity_times_mean_free_path_1e-16_ohm_m2": 24.6, "lowest_plasma_frequency_eV": 3.21, "highest_plasma_frequency_eV": 3.27, "resistivity_times_mean_free_path_along_best_axis_1e-16_ohm_m2": 23.6, "resistivity_times_mean_free_path_along_worst_axis_1e-16_ohm_m2": 25.1}, "structure": {"cell": {"a": 3.277, "c": 6.102}, "sites": [["Ta", "2g", 0, 0, 0.249], ["W", "1c", 0.5, 0.5, 0], ["Zn", "1d", 0.5, 0.5, 0.5]], "relaxed_in": "r²SCAN", "starting_structure": "a calculated one from the Alexandria database"}, "ground_state": {"method": "r²SCAN", "program": "dft", "energy_above_hull_meV_per_atom": 78, "magnetic_order": "none"}, "notes_on_the_results": {"notes": ["The plasma frequency is 3.21 eV in the ab plane and 3.27 along c, with a root mean square of 3.23. On their own k-mesh, these sums have 0.27 states per eV and atom at the Fermi level.", "The resistivity times λ is 25.1 × 10⁻¹⁶ Ω m² in the ab plane and 23.6 along c, with a harmonic mean of 24.6.", "The remaining notes are on the crystal's structure and ground state.", "Spin–orbit coupling takes the ground state's density of states at the Fermi level from 0.29 to 0.35 per eV per atom."]}, "run_times": {"this_property": ["r²SCAN single point with band energies, 6 runs (4 atoms, 648 k-points): from 4 s (bands at 126 k-points) to 23 s (bands at 720 k-points) on 4 vCPUs, summing to 76 s.", "r²SCAN single point with band energies (4 atoms, 648 k-points, bands at 1,800 k-points): 16 s on 16 vCPUs (Intel Xeon).", "BoltzTraP2, band interpolation and Boltzmann transport, 4 runs (4 atoms, 5 bands): from 8 s (126 irreducible k-points) to 32 s (1,800 irreducible k-points) on 4 vCPUs (AMD EPYC), summing to 58 s.", "Together these used 13 vCPU-minutes."]}}